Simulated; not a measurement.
{"formula": "Sr2YbNbO6", "space_group": "P2_1/c", "property": "relaxed structure and ground state", "method": {"name": "PBEsol", "program": "dft", "in_general": "The crystal is relaxed with density functional theory in a plane-wave PAW code, using PBEsol, a GGA functional, with spin. DFT starts from a learned potential's guess (PET-MAD or PET-OMat) where that lies near the starting structure, and from the starting structure too where the guess goes far. A few collinear magnetic orders are tried wherever a moment survives, and the relaxation keeps the starting symmetry unless such an order lowers it. All this is at 0 K, for perfectly ordered crystals, without zero-point energy, spin–orbit coupling, a Hubbard U or long-range dispersion forces.", "caveats": ["PBEsol puts Yb's filled 4f levels too high, which narrows the gap of a compound of divalent Yb or closes it, and its volume can be 10% too small.", "The ground state's runs didn't search the filling of the open d or f shell, so a state of lower energy, perhaps with a gap, may have been missed."]}, "notes": ["PBEsol puts Yb's filled 4f levels too high, which narrows the gap of a compound of divalent Yb or closes it, and its volume can be 10% too small."], "structure": {"cell": {"a": 5.753, "b": 5.823, "c": 9.954, "beta": 125.08}, "sites": [["Sr", "4e", 0.2582, 0.0371, 0.7496], ["Yb", "2a", 0, 0, 0], ["Nb", "2d", 0.5, 0, 0.5], ["O", "4e", 0.1823, 0.0242, 0.2631], ["O", "4e", 0.266, 0.7003, 0.0409], ["O", "4e", 0.3478, 0.2252, 0.0453]], "relaxed_in": "PBEsol", "starting_structure": "a measured one from the Crystallography Open Database", "before_relaxation": {"space_group": "P2_1/c", "cell": {"a": 5.791, "b": 5.822, "c": 10.031, "beta": 125.13}, "sites": [["Sr", "4e", 0.2549, 0.0271, 0.7489], ["Yb", "2a", 0, 0, 0], ["Nb", "2d", 0.5, 0, 0.5], ["O", "4e", 0.192, 0.015, 0.262], ["O", "4e", 0.265, 0.699, 0.035], ["O", "4e", 0.338, 0.227, 0.037]]}}, "values": {"volume_Å3_per_atom": 13.64, "density_g_per_cm3": 6.54, "formation_energy_eV_per_atom": -3.038, "band_gap_eV": 0.0, "magnetic_order": "ferromagnetic", "net_spin_moment_μB_per_formula_unit": 1.0, "largest_atomic_spin_moment_μB": 0.83}, "measured": ["Measured at 295 K: a = 5.791 Å, b = 5.822 Å, c = 10.031 Å and β = 125.13° (Yang et al., Acta Crystallographica B, 1999; COD 2003132). The relaxed volume is 1.3% smaller. In the measured cell, the relaxed fractional coordinates put every atom within 0.09 Å of its measured place."], "notes_on_the_results": {"notes": ["Relaxed Sr₂YbNbO₆: space group P2_1/c, 20 atoms in the primitive cell, 13.64 Å³ per atom, 6.54 g/cm³", "Neighbours: Sr has 8 O at 2.49 to 2.90 Å [2 more O at 3.31 Å]. Yb has 6 O (4 at 2.20 and 2 at 2.21 Å) [YbO₆ octahedron]. Nb has 6 O (4 at 1.99 and 2 at 2.00 Å) [NbO₆ octahedron]. O1 has 1 Nb at 1.99 Å, 1 Yb at 2.20 Å and 2 Sr at 2.49 and 2.61 Å. O2 has 1 Nb at 1.99 Å, 1 Yb at 2.20 Å and 3 Sr (1 at 2.52, 1 at 2.76 and 1 at 2.89 Å). O3 has 1 Nb at 2.00 Å, 1 Yb at 2.21 Å and 3 Sr (1 at 2.51, 1 at 2.74 and 1 at 2.90 Å). The shortest Sr–Yb distance is 3.38 Å and Sr–Nb 3.38 Å.", "Formation energy: −3.038 eV per atom, from fcc Sr (space group Fm-3m), fcc Yb (space group Fm-3m), bcc Nb (space group Im-3m) and O₂ molecules.", "Magnetism: undecided, since the lowest states are too close to rank with confidence. The results here are for one of them, which is ferromagnetic, with a net moment of 1.00 μB per formula unit (μ₀M = 0.085 T). The moments within atomic spheres, whose radii are about 0.4 of each atom's shortest bond and so grow with it, are Yb 0.83, O1 0.03, O2 0.03 μB.", "This is the lowest state found from ten collinear starts. On the structure relaxed from parallel spins, rougher runs with fewer k-points give the states these energies in meV per Yb, by the share of Yb–Yb pairs that are opposed: parallel, 0; 2/3 at 5.76 Å, half at 5.78 Å and all at 5.82 Å, +4.3; 2/3 at 5.76 Å, all at 5.78 Å and none at 5.82 Å, +4.8; 1/3 at 5.76 Å, half at 5.78 Å and none at 5.82 Å, +5.4; all at 5.76 Å, none at 5.78 Å and none at 5.82 Å, +17.1. The list leaves out further states, from +7.5 up.", "Band gap (PBEsol): none, so it is a metal. The density of states at the Fermi level, averaged over about 0.1 eV, is 0.89 per eV per atom. Its spin polarisation is 100%, in favour of the minority spin. It is a half-metal: the majority spin has a gap of 2.91 eV, with the Fermi level 0.39 eV above the gap's lower edge."]}, "run_times": {"this_calculation": ["PBEsol single point, 4 runs (20 atoms): from 18 s (72 k-points, light settings) to 2.5 min (64 k-points, spin-polarised, light settings) on 4 vCPUs, summing to 5.7 min.", "PBEsol single point, 13 runs (spin-polarised): from 19 s (40 atoms, 32 k-points, light settings) to 7.5 min (40 atoms, 192 k-points) on 16 vCPUs, summing to 26 min.", "PBEsol single point (40 atoms, 192 k-points, spin-polarised): 83 min on 32 vCPUs (Intel Xeon).", "PBEsol relaxation, 3 runs (spin-polarised): from 2.6 min (20 atoms, 150 k-points, 8 steps) to 17 min (40 atoms, 192 k-points, 5 steps) on 16 vCPUs (AMD EPYC), summing to 24 min.", "PBEsol relaxation, 2 runs (40 atoms, spin-polarised): 10 min (80 k-points, 4 steps) and 47 min (192 k-points, 7 steps) on 32 vCPUs (AMD EPYC).", "PBEsol relaxation, with its SCF unconverged, 2 runs (40 atoms, spin-polarised): 2.4 min (80 k-points) and 21 min (192 k-points) on 16 vCPUs.", "PBEsol single point, with its SCF unconverged (40 atoms, 192 k-points, spin-polarised): 19 min on 16 vCPUs (Intel Xeon).", "PBEsol single point with band energies, 2 runs (20 atoms, 384 k-points, spin-polarised): 96 s (bands at 15 k-points) and 2.0 min (bands at 226 k-points) on 16 vCPUs (AMD EPYC).", "Together these used 101 vCPU-hours."]}}